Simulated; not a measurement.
{"pair": "K–Ta", "atomic_numbers": [19, 73], "series": ["Short-range repulsion between K and another atom", "Short-range repulsion between Ta and another atom"], "about": "The energy of two neutral atoms as they're pushed together, over that of the separate atoms in the same method. It sets how an ion scatters and slows in plasma etching, sputtering and implantation. Each value is that of the lowest electronic state found with the nuclei at rest. A real collision can be too fast to stay in that state, and can eject electrons, and in a solid the neighbours change the last few eV.", "method": "All-electron calculations in PySCF, spin-unrestricted, with scalar relativity (spin-free X2C), Gaussian nuclei, density fitting and no spin–orbit coupling. The basis is Dyall's uncontracted all-electron triple-zeta one, to which we added even-tempered diffuse functions, and d and f functions in its gaps. It has no counterpoise correction. Of the functionals, r²SCAN is the main one, and only ωB97M-V has a term for dispersion.", "search": "At each distance r²SCAN searched the spins and the numbers of filled σ, π, δ and φ orbitals, in the like double-zeta basis, with real orbitals and the symmetry C2v. It moved one electron at a time, tried the neighbouring distances' configurations and orbitals, and tried opposite spins on the two atoms. The other methods ranked up to twelve of its configurations within 2 eV of its lowest, in that basis. Its own lowest few and each of theirs were then run in the triple-zeta basis, where each method gives its lowest. They all start from r²SCAN's orbitals, so they can miss a state that it puts higher or lacks, as where Hartree–Fock would part the two spins further, or slide into another of the same symmetry. No solution's stability was tested, so one may be a saddle point, and too high. For each free atom, up to eight within 2 eV were run in every method. A d-block atom was also run from every high-spin filling of its s and d orbitals, and of their hybrids. Under about 100 eV, Hartree–Fock then made a like search of its own for the pair, and gives the lower of its two results. MP2 and CCSD(T) weren't run on that search's states.", "correlated_methods": "CCSD(T) is unrestricted MP2 in the triple-zeta basis, plus the difference between CCSD(T) and MP2 in the double-zeta one, without its highest empty orbitals. For the pair it's the lowest over the configurations that are lowest in r²SCAN, ωB97M-V or MP2. A run with an amplitude over 0.6 has broken down, and isn't counted, for the pair or for an atom. CCSD(T) also needs the same Hartree–Fock determinant in both bases. So under 100 eV it isn't given where a jump in the difference between their MP2 correlation energies suggests otherwise, as at about 0.2% of points. MP2 and CCSD(T) correlate the outer 36 of the 92 electrons, and are given only at distances where a gap still lies between those and the rest. In MP2 tests of four heavy pairs that freeze shallow shells, that raised the repulsion by up to 4% at 20 to 110 eV, and by up to 16% at a few eV.", "formulas": "ZBL, Kr–C and Molière aren't calculations of this pair. They're the general screened Coulomb formulas that simulators of sputtering and implantation use, with the last two on Firsov's screening length, as in SDTrimSP's manual (Mutzke et al., report IPP 2019-02).", "numerical_checks": "A sample of 89 pairs was searched again, about twice as widely. Atoms with open d shells are the hardest to search, and there is one such atom in 39 of those pairs, and two in 14. Of the sample's 1845 distances, the second search was over 0.05 eV lower at 5 (at worst by 0.08 eV, for Mg–La at 2.2 Å, or 4% of its energy of 2.11 eV), and the first at 4 (at worst by 0.12 eV, for Br–Zr at 2 Å, or 7.1% of its energy of -1.67 eV). At 24 test geometries of 12 pairs, a much finer grid, exact integrals on the same density, and dropping fewer nearly dependent functions each moved r²SCAN's repulsion by at most 0.004 eV, and at most 0.7%.", "lab_check": "This sort of pair hasn't been checked against measurements, which we have only for pairs of noble gases. Pairs of noble gases missed our check against 26 curves of 14 pairs, which were fitted to the scattering of fast beams between 1954 and 1974, and mostly come from one review (Leonas, Sov. Phys. Usp. 15, 266 (1973)). At the middles of those curves, from 0.4 to 78 eV, r²SCAN's closest approach is off by a mean 5.4% (the mark was 5%, the signed mean is +3.7% and the worst 13%), CCSD(T)'s by 5.4% and the ZBL formula's by 9.7%. In its changes between pairs, of a mean 0.61 Å, r²SCAN is off by 21% (the mark was a third), with the right sign in 219 of the 222 over 0.1 Å.", "doubts": ["All the methods lack spin–orbit coupling, which is strong in Ta. In rough tests of six pairs with W, Pt, Pb or Bi (smeared r²SCAN without spin, in the double-zeta basis), it raised the repulsion by 8 to 48% at 2 to 5 eV, and moved it by up to 5% near 35 eV, and by at most 0.6% over 200 eV. So the last few eV are probably too low, and the free atom's spin needn't be the real one's.", "Some of these results are doubtful; see the notes after them."], "free_atoms_in_r²SCAN": {"K": {"spin": 1, "highest_filled_level_eV": -2.59}, "Ta": {"spin": 3, "highest_filled_level_eV": -4.72}}, "energies_eV": [{"distance_Å": 0.3, "r²SCAN": 7987.0, "LDA": 7970.7, "PBE0": 7983.7, "ωB97M-V": 7988.0, "Hartree–Fock": 7990.9, "ZBL": 8699.9, "Kr–C": 8147.9, "Molière": 8633.1}, {"distance_Å": 0.35, "r²SCAN": 5329.3, "LDA": 5315.7, "PBE0": 5326.8, "ωB97M-V": 5330.8, "Hartree–Fock": 5332.9, "ZBL": 5842.7, "Kr–C": 5457.5, "Molière": 6047.1}, {"distance_Å": 0.4, "r²SCAN": 3669.1, "LDA": 3657.1, "PBE0": 3667.0, "ωB97M-V": 3670.4, "Hartree–Fock": 3672.8, "ZBL": 4060.4, "Kr–C": 3774.2, "Molière": 4368.6}, {"distance_Å": 0.45, "r²SCAN": 2569.4, "LDA": 2559.5, "PBE0": 2567.9, "ωB97M-V": 2570.6, "Hartree–Fock": 2572.3, "MP2": 2568.3, "CCSD(T)": 2569.9, "ZBL": 2900.1, "Kr–C": 2678.2, "Molière": 3226.1}, {"distance_Å": 0.5, "r²SCAN": 1838.1, "LDA": 1829.7, "PBE0": 1837.2, "ωB97M-V": 1839.3, "Hartree–Fock": 1841.2, "MP2": 1835.9, "CCSD(T)": 1837.9, "ZBL": 2118.1, "Kr–C": 1941.6, "Molière": 2421.3}, {"distance_Å": 0.6, "r²SCAN": 1010.9, "LDA": 1004.3, "PBE0": 1010.8, "ωB97M-V": 1012.4, "Hartree–Fock": 1015.9, "MP2": 1008.7, "CCSD(T)": 1011.0, "ZBL": 1190.4, "Kr–C": 1074.3, "Molière": 1411.3}, {"distance_Å": 0.7, "r²SCAN": 596.0, "LDA": 590.5, "PBE0": 596.4, "ωB97M-V": 597.7, "Hartree–Fock": 602.6, "MP2": 594.3, "CCSD(T)": 596.9, "ZBL": 705.1, "Kr–C": 626.6, "Molière": 849.0}, {"distance_Å": 0.8, "r²SCAN": 361.1, "LDA": 356.3, "PBE0": 361.7, "ωB97M-V": 362.9, "Hartree–Fock": 369.3, "MP2": 359.3, "CCSD(T)": 362.4, "ZBL": 434.2, "Kr–C": 379.9, "Molière": 522.0}, {"distance_Å": 0.9, "r²SCAN": 223.9, "LDA": 219.7, "PBE0": 224.5, "ωB97M-V": 225.7, "Hartree–Fock": 232.2, "MP2": 222.0, "CCSD(T)": 225.2, "ZBL": 275.6, "Kr–C": 237.1, "Molière": 326.2}, {"distance_Å": 1.0, "r²SCAN": 143.4, "LDA": 139.7, "PBE0": 144.2, "ωB97M-V": 145.3, "Hartree–Fock": 151.7, "MP2": 141.6, "CCSD(T)": 144.7, "ZBL": 179.4, "Kr–C": 151.2, "Molière": 206.4}, {"distance_Å": 1.1, "r²SCAN": 93.84, "LDA": 90.6, "PBE0": 94.55, "ωB97M-V": 95.49, "Hartree–Fock": 101.2, "MP2": 92.57, "CCSD(T)": 95.1, "ZBL": 119.4, "Kr–C": 97.94, "Molière": 131.9}, {"distance_Å": 1.2, "r²SCAN": 62.29, "LDA": 59.66, "PBE0": 62.76, "ωB97M-V": 63.69, "Hartree–Fock": 68.58, "MP2": 61.8, "CCSD(T)": 63.8, "ZBL": 80.96, "Kr–C": 64.25, "Molière": 85.01}, {"distance_Å": 1.3, "r²SCAN": 41.66, "LDA": 39.32, "PBE0": 42.06, "ωB97M-V": 42.94, "Hartree–Fock": 47.38, "MP2": 41.4, "CCSD(T)": 43.14, "ZBL": 55.88, "Kr–C": 42.56, "Molière": 55.17}, {"distance_Å": 1.4, "r²SCAN": 27.97, "LDA": 25.88, "PBE0": 28.31, "ωB97M-V": 29.13, "Hartree–Fock": 33.11, "MP2": 27.87, "CCSD(T)": 29.35, "ZBL": 39.19, "Kr–C": 28.41, "Molière": 36.02}, {"distance_Å": 1.5, "r²SCAN": 18.75, "LDA": 16.91, "PBE0": 19.04, "ωB97M-V": 19.79, "Hartree–Fock": 23.28, "MP2": 18.79, "CCSD(T)": 20.0, "ZBL": 27.89, "Kr–C": 19.09, "Molière": 23.64}, {"distance_Å": 1.6, "r²SCAN": 12.53, "LDA": 10.91, "PBE0": 12.79, "ωB97M-V": 13.44, "Hartree–Fock": 16.45, "MP2": 12.7, "CCSD(T)": 13.62, "ZBL": 20.11, "Kr–C": 12.89, "Molière": 15.58}, {"distance_Å": 1.8, "r²SCAN": 5.591, "LDA": 4.363, "PBE0": 5.809, "ωB97M-V": 6.275, "Hartree–Fock": 8.442, "MP2": 5.956, "CCSD(T)": 6.376, "ZBL": 10.84, "Kr–C": 5.956, "Molière": 6.847}, {"distance_Å": 2.0, "r²SCAN": 2.546, "LDA": 1.619, "PBE0": 2.745, "ωB97M-V": 3.062, "Hartree–Fock": 4.593, "MP2": 3.058, "CCSD(T)": 3.103, "ZBL": 6.075, "Kr–C": 2.788, "Molière": 3.046}, {"distance_Å": 2.2, "r²SCAN": 1.066, "LDA": 0.4, "PBE0": 1.299, "ωB97M-V": 1.557, "Hartree–Fock": 2.718, "MP2": 1.583, "CCSD(T)": 1.586, "ZBL": 3.513, "Kr–C": 1.319, "Molière": 1.369}, {"distance_Å": 2.4, "r²SCAN": 0.154, "LDA": -0.411, "PBE0": 0.357, "ωB97M-V": 0.596, "Hartree–Fock": 1.742, "MP2": 0.652, "CCSD(T)": 0.668, "ZBL": 2.08, "Kr–C": 0.629, "Molière": 0.62}, {"distance_Å": 2.6, "r²SCAN": -0.374, "LDA": -0.884, "PBE0": -0.209, "ωB97M-V": 0.007, "Hartree–Fock": 1.051, "MP2": -0.011, "CCSD(T)": 0.034, "ZBL": 1.254, "Kr–C": 0.302, "Molière": 0.283}, {"distance_Å": 2.8, "r²SCAN": -0.663, "LDA": -1.143, "PBE0": -0.532, "ωB97M-V": -0.329, "Hartree–Fock": 0.589, "MP2": -0.223, "CCSD(T)": -0.327, "ZBL": 0.767, "Kr–C": 0.146, "Molière": 0.13}], "closest_approach": {"about": "The turning point of a head-on collision with that energy in the centre-of-mass frame, by interpolating each method's energies.", "values": [{"energy_eV": 1, "distance_Å": {"r²SCAN": 2.212, "LDA": 2.087, "PBE0": 2.254, "ωB97M-V": 2.304, "Hartree–Fock": 2.619, "MP2": 2.317, "CCSD(T)": 2.318, "ZBL": 2.692, "Kr–C": 2.275, "Molière": 2.279}, "formulas'_errors_in_%_of_r²SCAN's_distance": {"ZBL": 21.7, "Kr–C": 2.8, "Molière": 3.0}, "of_the_methods_but_Hartree–Fock": {"spread_in_%_of_r²SCAN's_distance": 10.4, "against_ZBL": "all stop the atoms closer together"}}, {"energy_eV": 3, "distance_Å": {"r²SCAN": 1.959, "LDA": 1.879, "PBE0": 1.976, "ωB97M-V": 2.006, "Hartree–Fock": 2.16, "MP2": 2.006, "CCSD(T)": 2.01, "ZBL": 2.259, "Kr–C": 1.981, "Molière": 2.004}, "formulas'_errors_in_%_of_r²SCAN's_distance": {"ZBL": 15.3, "Kr–C": 1.1, "Molière": 2.3}, "of_the_methods_but_Hartree–Fock": {"spread_in_%_of_r²SCAN's_distance": 6.7, "against_ZBL": "all stop the atoms closer together"}}, {"energy_eV": 10, "distance_Å": {"r²SCAN": 1.656, "LDA": 1.62, "PBE0": 1.662, "ωB97M-V": 1.677, "Hartree–Fock": 1.748, "MP2": 1.661, "CCSD(T)": 1.68, "ZBL": 1.827, "Kr–C": 1.665, "Molière": 1.707}, "formulas'_errors_in_%_of_r²SCAN's_distance": {"ZBL": 10.4, "Kr–C": 0.6, "Molière": 3.1}, "of_the_methods_but_Hartree–Fock": {"spread_in_%_of_r²SCAN's_distance": 3.7, "against_ZBL": "all stop the atoms closer together"}}, {"energy_eV": 30, "distance_Å": {"r²SCAN": 1.382, "LDA": 1.365, "PBE0": 1.385, "ωB97M-V": 1.392, "Hartree–Fock": 1.428, "MP2": 1.381, "CCSD(T)": 1.394, "ZBL": 1.478, "Kr–C": 1.386, "Molière": 1.443}, "formulas'_errors_in_%_of_r²SCAN's_distance": {"ZBL": 6.9, "Kr–C": 0.3, "Molière": 4.4}, "of_the_methods_but_Hartree–Fock": {"spread_in_%_of_r²SCAN's_distance": 2.1, "against_ZBL": "all stop the atoms closer together"}}, {"energy_eV": 100, "distance_Å": {"r²SCAN": 1.085, "LDA": 1.077, "PBE0": 1.087, "ωB97M-V": 1.089, "Hartree–Fock": 1.103, "MP2": 1.081, "CCSD(T)": 1.088, "ZBL": 1.145, "Kr–C": 1.095, "Molière": 1.163}, "formulas'_errors_in_%_of_r²SCAN's_distance": {"ZBL": 5.6, "Kr–C": 1.0, "Molière": 7.2}, "of_the_methods_but_Hartree–Fock": {"spread_in_%_of_r²SCAN's_distance": 1.1, "against_ZBL": "all stop the atoms closer together"}}, {"energy_eV": 300, "distance_Å": {"r²SCAN": 0.838, "LDA": 0.835, "PBE0": 0.839, "ωB97M-V": 0.839, "Hartree–Fock": 0.844, "MP2": 0.837, "CCSD(T)": 0.839, "ZBL": 0.881, "Kr–C": 0.849, "Molière": 0.918}, "formulas'_errors_in_%_of_r²SCAN's_distance": {"ZBL": 5.1, "Kr–C": 1.4, "Molière": 9.5}, "of_the_methods_but_Hartree–Fock": {"spread_in_%_of_r²SCAN's_distance": 0.5, "against_ZBL": "all stop the atoms closer together"}}, {"energy_eV": 1000, "distance_Å": {"r²SCAN": 0.602, "LDA": 0.601, "PBE0": 0.602, "ωB97M-V": 0.602, "Hartree–Fock": 0.603, "MP2": 0.602, "CCSD(T)": 0.602, "ZBL": 0.632, "Kr–C": 0.613, "Molière": 0.667}, "formulas'_errors_in_%_of_r²SCAN's_distance": {"ZBL": 5.0, "Kr–C": 1.8, "Molière": 10.8}, "of_the_methods_but_Hartree–Fock": {"spread_in_%_of_r²SCAN's_distance": 0.2, "against_ZBL": "all stop the atoms closer together"}}, {"energy_eV": 3000, "distance_Å": {"r²SCAN": 0.4279, "LDA": 0.4274, "PBE0": 0.4278, "ωB97M-V": 0.428, "Hartree–Fock": 0.4281, "ZBL": 0.4448, "Kr–C": 0.4331, "Molière": 0.4624}, "formulas'_errors_in_%_of_r²SCAN's_distance": {"ZBL": 3.9, "Kr–C": 1.2, "Molière": 8.1}, "of_the_methods_but_Hartree–Fock": {"spread_in_%_of_r²SCAN's_distance": 0.1, "against_ZBL": "all stop the atoms closer together"}}]}, "momentum_transfer_cross_section": {"about": "The classical scattering integral of 1 − cos θ over the impact area, at that energy in the centre-of-mass frame, by our own quadrature. A calculated curve counts only where it's positive, so the pair's attraction is left out. The nuclear stopping is the energy that the moving atom loses to one at rest, integrated over the impact area, and so is that area times half its loss in a head-on collision. It's for the elements' mean masses, and leaves out electronic stopping.", "values": [{"energy_eV": 100, "area_Å²": {"r²SCAN": 4.31, "LDA": 4.25, "PBE0": 4.32, "ωB97M-V": 4.35, "MP2": 4.29, "CCSD(T)": 4.35, "ZBL": 4.8, "Kr–C": 4.36, "Molière": 4.84}, "formulas'_errors_in_%_of_r²SCAN's_area": {"ZBL": 11.4, "Kr–C": 1.1, "Molière": 12.3}, "nuclear_stopping": {"K on Ta": {"energy_in_the_laboratory_eV": 122, "eV_Å²": {"r²SCAN": 153.0, "ZBL": 171.0}}, "Ta on K": {"energy_in_the_laboratory_eV": 563, "eV_Å²": {"r²SCAN": 709.0, "ZBL": 790.0}}}}, {"energy_eV": 300, "area_Å²": {"r²SCAN": 2.64, "LDA": 2.61, "PBE0": 2.64, "ωB97M-V": 2.65, "MP2": 2.62, "CCSD(T)": 2.64, "ZBL": 2.91, "Kr–C": 2.7, "Molière": 3.12}, "formulas'_errors_in_%_of_r²SCAN's_area": {"ZBL": 10.5, "Kr–C": 2.5, "Molière": 18.2}, "nuclear_stopping": {"K on Ta": {"energy_in_the_laboratory_eV": 365, "eV_Å²": {"r²SCAN": 281.0, "ZBL": 311.0}}, "Ta on K": {"energy_in_the_laboratory_eV": 1688, "eV_Å²": {"r²SCAN": 1300.0, "ZBL": 1440.0}}}}, {"energy_eV": 1000, "area_Å²": {"r²SCAN": 1.42, "LDA": 1.41, "PBE0": 1.42, "ωB97M-V": 1.42, "MP2": 1.42, "CCSD(T)": 1.42, "ZBL": 1.56, "Kr–C": 1.46, "Molière": 1.73}, "formulas'_errors_in_%_of_r²SCAN's_area": {"ZBL": 9.9, "Kr–C": 3.0, "Molière": 22.1}, "nuclear_stopping": {"K on Ta": {"energy_in_the_laboratory_eV": 1216, "eV_Å²": {"r²SCAN": 504.0, "ZBL": 554.0}}, "Ta on K": {"energy_in_the_laboratory_eV": 5628, "eV_Å²": {"r²SCAN": 2330.0, "ZBL": 2560.0}}}}, {"energy_eV": 3000, "area_Å²": {"r²SCAN": 0.737, "LDA": 0.735, "PBE0": 0.736, "ωB97M-V": 0.737, "ZBL": 0.806, "Kr–C": 0.761, "Molière": 0.891}, "formulas'_errors_in_%_of_r²SCAN's_area": {"ZBL": 9.4, "Kr–C": 3.4, "Molière": 20.9}, "nuclear_stopping": {"K on Ta": {"energy_in_the_laboratory_eV": 3648, "eV_Å²": {"r²SCAN": 785.0, "ZBL": 859.0}}, "Ta on K": {"energy_in_the_laboratory_eV": 16884, "eV_Å²": {"r²SCAN": 3630.0, "ZBL": 3980.0}}}}]}, "electronic_states": {"about": "In r²SCAN. The screening is the energy as a share of the bare nuclei's repulsion. The spin is the excess of electrons with one spin over those with the other, or 2S. Where S² is well over S(S + 1), the determinant mixes several spin states, and its spin needn't be the true ground state's. Other methods' spins are given where their lowest configuration's differs. A dipole is positive if the second atom's end is. The next configuration's energy is over the lowest's, and is given only where one that was run lies within 1 eV. It has to differ in its numbers of σ, π, δ or φ electrons, or of doubly filled orbitals.", "values": [{"distance_Å": 0.3, "screening": 0.12, "electrons": "33 σ, 39 π, 16 δ, 4 φ", "spin": 2, "S²": 2.01, "highest_filled_level_eV": -4.7, "dipole_D": -1.27, "next_configuration_eV": 0.62, "starts_tried": 13}, {"distance_Å": 0.35, "screening": 0.0934, "electrons": "33 σ, 39 π, 16 δ, 4 φ", "spin": 2, "S²": 2.01, "highest_filled_level_eV": -4.49, "dipole_D": -1.57, "next_configuration_eV": 0.41, "starts_tried": 15}, {"distance_Å": 0.4, "screening": 0.0735, "electrons": "34 σ, 38 π, 16 δ, 4 φ", "spin": 2, "S²": 2.05, "highest_filled_level_eV": -5.35, "dipole_D": -2.11, "starts_tried": 14}, {"distance_Å": 0.45, "screening": 0.0579, "electrons": "34 σ, 38 π, 16 δ, 4 φ", "spin": 2, "S²": 2.04, "highest_filled_level_eV": -5.18, "dipole_D": -2.14, "starts_tried": 13}, {"distance_Å": 0.5, "screening": 0.046, "electrons": "34 σ, 38 π, 16 δ, 4 φ", "spin": 2, "S²": 2.03, "highest_filled_level_eV": -5.2, "dipole_D": -2.28, "next_configuration_eV": 0.98, "starts_tried": 13}, {"distance_Å": 0.6, "screening": 0.0304, "electrons": "34 σ, 38 π, 16 δ, 4 φ", "spin": 2, "S²": 2.01, "highest_filled_level_eV": -4.83, "dipole_D": -2.18, "next_configuration_eV": 0.47, "starts_tried": 11}, {"distance_Å": 0.7, "screening": 0.0209, "electrons": "34 σ, 38 π, 16 δ, 4 φ", "spin": 2, "S²": 2.0, "highest_filled_level_eV": -4.77, "dipole_D": -1.32, "next_configuration_eV": 0.27, "starts_tried": 13}, {"distance_Å": 0.8, "screening": 0.0145, "electrons": "34 σ, 38 π, 16 δ, 4 φ", "spin": 2, "S²": 2.01, "highest_filled_level_eV": -5.09, "dipole_D": 0.14, "next_configuration_eV": 0.92, "starts_tried": 15}, {"distance_Å": 0.9, "screening": 0.0101, "electrons": "34 σ, 38 π, 16 δ, 4 φ", "spin": 2, "S²": 2.02, "highest_filled_level_eV": -4.67, "dipole_D": 0.84, "next_configuration_eV": 0.55, "starts_tried": 20}, {"distance_Å": 1.0, "screening": 0.00718, "electrons": "36 σ, 36 π, 16 δ, 4 φ", "spin": 0, "S²": 0.0, "highest_filled_level_eV": -4.54, "dipole_D": -0.86, "spin_in_other_methods": {"Hartree–Fock": 4}, "next_configuration_eV": 0.37, "starts_tried": 18}, {"distance_Å": 1.1, "screening": 0.00517, "electrons": "36 σ, 36 π, 16 δ, 4 φ", "spin": 0, "S²": 0.0, "highest_filled_level_eV": -3.68, "dipole_D": -0.14, "spin_in_other_methods": {"Hartree–Fock": 4}, "next_configuration_eV": 0.02, "starts_tried": 21}, {"distance_Å": 1.2, "screening": 0.00374, "electrons": "36 σ, 38 π, 14 δ, 4 φ", "spin": 4, "S²": 6.01, "highest_filled_level_eV": -4.13, "dipole_D": 0.08, "next_configuration_eV": 0.28, "starts_tried": 23}, {"distance_Å": 1.3, "screening": 0.00271, "electrons": "36 σ, 38 π, 14 δ, 4 φ", "spin": 4, "S²": 6.02, "highest_filled_level_eV": -3.95, "dipole_D": -0.17, "next_configuration_eV": 0.82, "starts_tried": 24}, {"distance_Å": 1.4, "screening": 0.00196, "electrons": "36 σ, 38 π, 14 δ, 4 φ", "spin": 4, "S²": 6.02, "highest_filled_level_eV": -3.8, "dipole_D": -0.61, "next_configuration_eV": 0.91, "starts_tried": 22}, {"distance_Å": 1.5, "screening": 0.00141, "electrons": "36 σ, 38 π, 14 δ, 4 φ", "spin": 4, "S²": 6.03, "highest_filled_level_eV": -3.44, "dipole_D": -1.14, "next_configuration_eV": 0.94, "starts_tried": 23}, {"distance_Å": 1.6, "screening": 0.001, "electrons": "36 σ, 38 π, 14 δ, 4 φ", "spin": 4, "S²": 6.03, "highest_filled_level_eV": -3.21, "dipole_D": -1.71, "next_configuration_eV": 0.99, "starts_tried": 17}, {"distance_Å": 1.8, "screening": 0.000504, "electrons": "36 σ, 38 π, 14 δ, 4 φ", "spin": 4, "S²": 6.04, "highest_filled_level_eV": -3.0, "dipole_D": -3.06, "next_configuration_eV": 0.57, "starts_tried": 18}, {"distance_Å": 2.0, "screening": 0.000255, "electrons": "36 σ, 38 π, 14 δ, 4 φ", "spin": 4, "S²": 6.08, "highest_filled_level_eV": -2.98, "dipole_D": -4.79, "spin_in_other_methods": {"Hartree–Fock": 6}, "next_configuration_eV": 0.19, "starts_tried": 19}, {"distance_Å": 2.2, "screening": 0.000117, "electrons": "37 σ, 38 π, 13 δ, 4 φ", "spin": 4, "S²": 6.03, "highest_filled_level_eV": -2.91, "dipole_D": -6.22, "spin_in_other_methods": {"Hartree–Fock": 6}, "next_configuration_eV": 0.06, "starts_tried": 18}, {"distance_Å": 2.4, "screening": 1.85e-05, "electrons": "37 σ, 38 π, 13 δ, 4 φ", "spin": 4, "S²": 6.04, "highest_filled_level_eV": -2.88, "dipole_D": -6.33, "next_configuration_eV": 0.2, "starts_tried": 18}, {"distance_Å": 2.6, "screening": -4.87e-05, "electrons": "37 σ, 38 π, 13 δ, 4 φ", "spin": 4, "S²": 6.05, "highest_filled_level_eV": -2.76, "dipole_D": -6.59, "next_configuration_eV": 0.26, "starts_tried": 20}, {"distance_Å": 2.8, "screening": -9.3e-05, "electrons": "37 σ, 38 π, 13 δ, 4 φ", "spin": 4, "S²": 6.05, "highest_filled_level_eV": -2.62, "dipole_D": -6.96, "next_configuration_eV": 0.27, "starts_tried": 21}]}, "convergence_with_the_basis": [{"distance_Å": 0.45, "r²SCAN_eV": {"double_zeta": 2594.0, "triple_zeta": 2569.4, "quadruple_zeta": 2566.2}, "triple_over_quadruple_in_%": 0.1}, {"distance_Å": 0.8, "r²SCAN_eV": {"double_zeta": 370.2, "triple_zeta": 361.1, "quadruple_zeta": 359.9}, "triple_over_quadruple_in_%": 0.3}, {"distance_Å": 1.4, "r²SCAN_eV": {"double_zeta": 28.78, "triple_zeta": 27.97, "quadruple_zeta": 27.68}, "triple_over_quadruple_in_%": 1.0}, {"distance_Å": 2.0, "r²SCAN_eV": {"double_zeta": 2.697, "triple_zeta": 2.546, "quadruple_zeta": 2.521}, "triple_over_quadruple_in_%": 1.0}], "against_VASP": {"about": "How close VASP's PAW files can come. These are other runs than those above: r²SCAN without spin and with Fermi smearing of 0.3 eV, for the pair and its atoms, so that both codes treat spin and occupations alike. The values are free energies. VASP had its PBE-made files, a cubic box of 11 Å and the stated cutoff. Its error is against PySCF with all electrons, and includes those of its frozen cores, its overlapping spheres, its cutoff and its box, and that of PySCF's basis. The box's reached 3.5% in tests with Cs, at 3 eV. VASP's error is given as a percentage only where the all-electron repulsion is over 3 eV. A null is a run that didn't converge or finish, as VASP's may not where its spheres overlap far.", "values": [{"distance_Å": 1.0, "all_electrons_eV": 142.4, "VASP_eV": {"K_pv and Ta at 400 eV": 60.16, "K_sv and Ta_pv at 400 eV": 137.3, "K_sv_GW and Ta_sv_GW at 900 eV": 153.9}, "error_in_%": {"K_pv and Ta at 400 eV": -57.7, "K_sv and Ta_pv at 400 eV": -3.6, "K_sv_GW and Ta_sv_GW at 900 eV": 8.1}}, {"distance_Å": 1.1, "all_electrons_eV": 92.61, "VASP_eV": {"K_pv and Ta at 400 eV": 40.69, "K_sv and Ta_pv at 400 eV": 98.56, "K_sv_GW and Ta_sv_GW at 900 eV": 102.9}, "error_in_%": {"K_pv and Ta at 400 eV": -56.1, "K_sv and Ta_pv at 400 eV": 6.4, "K_sv_GW and Ta_sv_GW at 900 eV": 11.1}}, {"distance_Å": 1.2, "all_electrons_eV": 61.49, "VASP_eV": {"K_pv and Ta at 400 eV": 28.01, "K_sv and Ta_pv at 400 eV": 71.58, "K_sv_GW and Ta_sv_GW at 900 eV": 68.4}, "error_in_%": {"K_pv and Ta at 400 eV": -54.4, "K_sv and Ta_pv at 400 eV": 16.4, "K_sv_GW and Ta_sv_GW at 900 eV": 11.2}}, {"distance_Å": 1.3, "all_electrons_eV": 41.29, "VASP_eV": {"K_pv and Ta at 400 eV": 19.59, "K_sv and Ta_pv at 400 eV": 50.01, "K_sv_GW and Ta_sv_GW at 900 eV": 45.13}, "error_in_%": {"K_pv and Ta at 400 eV": -52.6, "K_sv and Ta_pv at 400 eV": 21.1, "K_sv_GW and Ta_sv_GW at 900 eV": 9.3}}, {"distance_Å": 1.4, "all_electrons_eV": 27.79, "VASP_eV": {"K_pv and Ta at 400 eV": 13.82, "K_sv and Ta_pv at 400 eV": 33.49, "K_sv_GW and Ta_sv_GW at 900 eV": 29.65}, "error_in_%": {"K_pv and Ta at 400 eV": -50.3, "K_sv and Ta_pv at 400 eV": 20.5, "K_sv_GW and Ta_sv_GW at 900 eV": 6.7}}, {"distance_Å": 1.5, "all_electrons_eV": 18.66, "VASP_eV": {"K_pv and Ta at 400 eV": 9.833, "K_sv and Ta_pv at 400 eV": 21.86, "K_sv_GW and Ta_sv_GW at 900 eV": 19.48}, "error_in_%": {"K_pv and Ta at 400 eV": -47.3, "K_sv and Ta_pv at 400 eV": 17.2, "K_sv_GW and Ta_sv_GW at 900 eV": 4.4}}, {"distance_Å": 1.6, "all_electrons_eV": 12.46, "VASP_eV": {"K_pv and Ta at 400 eV": 7.064, "K_sv and Ta_pv at 400 eV": 14.13, "K_sv_GW and Ta_sv_GW at 900 eV": 12.82}, "error_in_%": {"K_pv and Ta at 400 eV": -43.3, "K_sv and Ta_pv at 400 eV": 13.5, "K_sv_GW and Ta_sv_GW at 900 eV": 2.9}}, {"distance_Å": 1.8, "all_electrons_eV": 5.444, "VASP_eV": {"K_pv and Ta at 400 eV": 3.748, "K_sv and Ta_pv at 400 eV": 5.951, "K_sv_GW and Ta_sv_GW at 900 eV": 5.548}, "error_in_%": {"K_pv and Ta at 400 eV": -31.2, "K_sv and Ta_pv at 400 eV": 9.3, "K_sv_GW and Ta_sv_GW at 900 eV": 1.9}}, {"distance_Å": 2.0, "all_electrons_eV": 2.298, "VASP_eV": {"K_pv and Ta at 400 eV": 1.968, "K_sv and Ta_pv at 400 eV": 2.526, "K_sv_GW and Ta_sv_GW at 900 eV": 2.352}}, {"distance_Å": 2.2, "all_electrons_eV": 0.86, "VASP_eV": {"K_pv and Ta at 400 eV": 0.898, "K_sv and Ta_pv at 400 eV": 0.983, "K_sv_GW and Ta_sv_GW at 900 eV": 0.9}}]}, "notes_on_the_results": {"doubts": ["At 2, 2.2 Å a coupled-cluster amplitude is over 0.25, so one determinant describes the pair poorly, and MP2 and CCSD(T) are less sure there."]}, "run_times": ["a free atom's levels in PySCF, in r²SCAN and then Hartree–Fock, to choose its frozen core, 2 runs (1 atoms): 3 to 37 s each on 16 vCPUs (AMD EPYC).", "all-electron runs of a free atom in PySCF: a search of its configurations in r²SCAN, and then LDA, PBE0, ωB97M-V, Hartree–Fock, MP2 and CCSD(T), 2 runs (1 atoms): 12 to 904 s each on 16 vCPUs (AMD EPYC).", "all-electron runs of the pair at each distance in PySCF: a search of its configurations in r²SCAN, and then LDA, PBE0, ωB97M-V, Hartree–Fock, MP2 and CCSD(T) (2 atoms): 7,205 s on 32 vCPUs (Intel Xeon).", "a search of the pair's configurations, in all-electron Hartree–Fock in PySCF (2 atoms): 4,778 s on 16 vCPUs (AMD EPYC).", "all-electron runs of a free atom in PySCF, from each high-spin filling of its s and d orbitals: r²SCAN, LDA, PBE0, ωB97M-V, Hartree–Fock, MP2 and CCSD(T) (1 atoms): 294 s on 16 vCPUs (AMD EPYC).", "all-electron r²SCAN single points without spin in PySCF, of the pair and its atoms (2 atoms): 275 s on 16 vCPUs (AMD EPYC)."]}